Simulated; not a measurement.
{"formula": "LuY3O6", "space_group": "C2", "property": "point defect", "of": {"defect": "Lu vacancy", "site": ["Lu", "2a", 0, 0.498, 0]}, "method": {"name": "HSE06 supercell at one k-point, with the atoms held where r²SCAN left them after a search in PBEsol, and corrected for its size", "program": "VASP 6.6.1, with our DFT code for the band gap and the permittivities, and pydefect 0.10.1 for the correction", "known_error": "This sort of defect wasn't checked systematically, but donors' levels deeper than 0.1 eV were 0.3 eV from measured ones on average, and anion vacancies' 0.5 eV; it binds localised holes less deeply than our study in r²SCAN, by up to 2 eV in the widest gaps."}, "notes": ["The remaining notes are on the crystal's structure and ground state.", "The gap in r²SCAN is typically 20 to 30% too narrow, by our tests."], "caution": "Some of these results are doubtful; see the notes after them.", "structure": {"cell": {"a": 14.913, "b": 10.548, "c": 10.543, "beta": 134.99}, "sites": [["Lu", "2a", 0, 0, 0], ["Lu", "2a", 0, 0.498, 0], ["Lu", "4c", 0.249, 0.2819, 0.2166], ["Y", "2b", 0, 0.0636, 0.5], ["Y", "2b", 0, 0.5656, 0.5], ["Y", "4c", 0.0009, 0.2808, 0.2478], ["Y", "4c", 0.0005, 0.7827, 0.7504], ["Y", "4c", 0.2174, 0.5319, 0.4671], ["Y", "4c", 0.2187, 0.0319, 0.969], ["Y", "4c", 0.249, 0.7819, 0.2809], ["O", "4c", 0.0959, 0.6501, 0.2038], ["O", "4c", 0.0981, 0.4119, 0.4879], ["O", "4c", 0.0995, 0.1517, 0.995], ["O", "4c", 0.1017, 0.9104, 0.7087], ["O", "4c", 0.128, 0.9249, 0.2778], ["O", "4c", 0.1285, 0.423, 0.9793], ["O", "4c", 0.1301, 0.1409, 0.4787], ["O", "4c", 0.1305, 0.6427, 0.7814], ["O", "4c", 0.1395, 0.8818, 0.0202], ["O", "4c", 0.1409, 0.1842, 0.7626], ["O", "4c", 0.1417, 0.3798, 0.2587], ["O", "4c", 0.1432, 0.6863, 0.5239]], "relaxed_in": "r²SCAN", "starting_structure": "a guess, made by putting other elements into another crystal's structure, and relaxing or resizing it with learned potentials"}, "values": {"stable_charges": null, "transition_levels": null}, "ground_state": {"method": "r²SCAN", "program": "our DFT code", "energy_above_hull_meV_per_atom": 2, "magnetic_order": "none"}, "notes_on_the_results": {"notes": ["Charges from +3 to −3 were calculated, in a supercell of 80 atoms whose images lie 10.5 Å apart. There, at one mean-value k-point, away from Γ, VASP relaxed 59 defect structures with PBEsol, and then, with r²SCAN, the best at each charge that the defect held. A relaxation stops, often at its first step in the second functional, once it is predicted to gain under 4 meV more in the first or 8 meV in the second, and that gain is counted. One that runs out of steps may have up to 50 meV left. The size correction (after Kumagai and Oba) uses a static permittivity of 12.7 to 12.9 by axis. Of three sites it is on the one that is lowest at a charge of −3, by 0.00 and 0.02 eV in PBEsol. Its other charges were started only there, and on another site its levels may differ.", "VASP then ran HSE06 on seven of the defect's structures and on the perfect cell, with the atoms held. Those are the states that were stable in r²SCAN or might become so, and the hybrid hasn't tested any other charge. The valence-band top is the perfect cell's highest level, moved by r²SCAN's step from its k-point to the true top, and the gap of 5.6 eV is HSE06's by our DFT code.", "Its levels in HSE06 aren't settled, since not every run finished soundly.", "Counting from the valence-band top, the study from r²SCAN's energies, in the same gap, has (+3/+2) at 0.28 eV; (+2/+1) at 0.92 eV; (+1/0) at 1.07 eV; (0/−2) unsettled at 1.55 eV; (−2/−3) at 1.93 eV. That study's energy at a charge of −2 isn't plain r²SCAN's, whose self-interaction tends to spread a carrier. The trapped hole's energy is taken from its orbital, as calculated in the same structure without that carrier. Not all of that study's levels are settled.", "These further numbers aren't settled. By HSE06's own states, at +3, +2, +1, 0, −2 and −3, (+3/+1) lies 0.57 eV above the valence-band top, (+1/0) lies 1.13 eV above the valence-band top, the metastable (−2/−3) lies 1.65 eV above the valence-band top and (0/−3) lies 1.74 eV above the valence-band top."]}, "run_times": {"this_property": ["Our DFT code, r²SCAN single point (40 atoms, 24 k-points): 16 s on 16 vCPUs (AMD EPYC).", "Our DFT code, HSE06 single point with band energies (40 atoms, 2×2×2 k-mesh, bands at 2 k-points): 5.1 min on 16 vCPUs (AMD EPYC).", "Our DFT code, r²SCAN single point with band energies (40 atoms, 32 k-points, bands at 4 k-points): 25 s on 16 vCPUs (AMD EPYC).", "Our DFT code, r²SCAN DFPT Γ-point phonons, permittivity and Born charges with their ground state (40 atoms, 24 k-points, further k-points of its own for the field's response): 5.0 min on 16 vCPUs (AMD EPYC).", "pydefect, finite-size charge corrections, 82 runs: 2 to 4 s each on 4 vCPUs, summing to 3.2 min.", "Its runs, timed or not, include those on the perfect crystal, and the semilocal search for the defect's structures."]}}